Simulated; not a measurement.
{"formula": "NaVS2", "space_group": "R3m", "property": "band gap and magnetic moments under pressure", "method": {"name": "r²SCAN, from cells of slightly less and more volume with the shape and atoms relaxed, at 0 K", "program": "dft", "known_error": "In our tests of r²SCAN on nine mostly stiff crystals without moments, the gap's dE/d ln V was on average 1.0 eV from the measured one and its dE/dP 7 meV per GPa, though a soft crystal's error per GPa can be many times that, and those tests say nothing of a magnet's slopes."}, "notes": ["The remaining notes are on the crystal's structure and ground state.", "A real form can lie above another if it is made at high pressure or temperature. DFT can also misrank two forms, as r²SCAN puts rutile above anatase, and hcp Co above bcc.", "r²SCAN can choose the wrong magnetic order, or give one to a crystal that really has none."], "caution": "The crystal's structure or ground state is in some doubt; see the notes after the results.", "values": {"gap_slope_with_pressure_meV_per_GPa": -35.2, "gap_slope_with_log_volume_eV": 2.14, "least_direct_gap_slope_with_log_volume_eV": 1.6, "log_moment_slope_with_log_volume": 0.32, "hydrostatic_bulk_modulus_GPa": 60.8}, "structure": {"cell": {"a": 3.543, "c": 20.115}, "sites": [["Na", "3a", 0, 0, 0], ["V", "3a", 0, 0, 0.1681], ["S", "3a", 0, 0, 0.5693], ["S", "3a", 0, 0, 0.7665]], "relaxed_in": "r²SCAN", "starting_structure": "a calculated one from the Materials Project"}, "ground_state": {"method": "r²SCAN", "program": "dft", "energy_above_hull_meV_per_atom": 20, "band_gap_eV": 0.07, "magnetic_order": "antiferromagnetic", "kind_of_order_is_decided_in_this_method": false}, "notes_on_the_results": {"notes": ["With 1% less and more volume (steps of 0.01 in ln V), and the shape and atoms relaxed, in the same magnetic order, the pressure changes by +0.62 and −0.60 GPa, which is a bulk modulus of 60.8 GPa. Each 1% of volume changes a by 0.33% and c by 0.35%.", "The r²SCAN gap changes by −22 meV when squeezed and by +21 meV when stretched, so dE/d ln V is 2.14 eV and dE/dP is −35.2 meV per GPa.", "The least direct gap changes by −16 meV when squeezed and by +16 meV when stretched, so its dE/d ln V is 1.60 eV and its dE/dP is −26.3 meV per GPa.", "The integral of the spin density's size, which is 0.55 μB per atom, changes by −0.33% when squeezed and by +0.31% when stretched, so d ln m/d ln V is 0.32.", "The remaining notes are on the crystal's structure and ground state.", "The crystal lies 20 meV per atom above another structure of this formula, one from the Materials Project in space group R-3m.", "The magnetic order is undecided, since the lowest states are too close to rank with confidence.", "In its magnetic order, a distortion strains the crystal by up to 1.0% and shifts atoms by up to 0.03 Å, which is averaged out in the structure that is given.", "Calculated moments can open a gap as narrow as this crystal's in one that is really a metal, as r²SCAN's do in TaSe₂, though a real gap may also be wider."]}, "run_times": {"this_property": ["r²SCAN relaxation in a fixed cell, 7 runs (16 atoms, 324 k-points, spin-polarised): from 31 s (1 step) to 94 s (5 steps) on 16 vCPUs (AMD EPYC), summing to 7.5 min.", "r²SCAN single point with band energies, 3 runs (16 atoms, 324 k-points, spin-polarised): from 46 s (bands at 134 k-points) to 59 s (bands at 217 k-points) on 16 vCPUs (AMD EPYC), summing to 2.7 min.", "Together these used 2.7 vCPU-hours."]}}